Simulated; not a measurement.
{"formula": "CuCrTeO6", "space_group": "P4_2nm", "property": "infrared spectrum", "method": {"name": "PBEsol+U (U = 2.8 eV on Cr and 7 eV on Cu), from the harmonic vibrations at Γ and the Born charges", "program": "dft", "known_error": "In our tests of r²SCAN on 200 measured infrared and Raman lines of 41 crystals, half of the frequencies were within 1.6% and nine in ten within 7%, soft ones worst, but no intensity was compared with a measurement; none of those tests was on a magnet or was in PBEsol+U."}, "notes": ["By symmetry, the optical modes are 3B1 + 9B2, seen in Raman spectra alone; 8A1 + 14E, seen in both Raman and infrared spectra; and 3A2, seen in neither.", "Only a few kinds of bond are examined in naming a mode's motion, so it may also stretch others.", "The lines are at their harmonic, transverse frequencies, and a negative one is imaginary. Stability away from Γ wasn't calculated. Intensities are areas, averaged over directions and for a mole of the formula as it's written. A relative one has the largest as 100, and is null where symmetry forbids the line. Brackets give the direction of the field that is absorbed. Only the main shares of the kinetic energy are given.", "HSE06, or a U, can also open a gap in a crystal that is really a metal, and an insulator's response then doesn't apply to it.", "The remaining notes are on the crystal's structure and ground state.", "r²SCAN binds monovalent Cu in oxides too weakly against divalent Cu and the metal, by about 0.1 eV for each Cu atom in our test against measurement. So it makes Cu₂O unstable against CuO and Cu, though the real one is stable.", "Without a U, r²SCAN can turn an insulating oxide or halide with moments into a metal.", "r²SCAN can give a metal moments that are too large, or that the real one lacks, and can choose the wrong order."], "caution": "Some of these results are doubtful; see the notes after them.", "values": {"infrared_active_lines": 22, "strongest_line_cm-1": null}, "structure": {"cell": {"a": 4.536, "c": 9.013}, "sites": [["Cu", "2a", 0, 0, 0], ["Cr", "2a", 0, 0, 0.3315], ["Te", "2a", 0, 0, 0.6659], ["O", "4c", 0.191, 0.191, 0.5003], ["O", "4c", 0.1978, 0.1978, 0.827], ["O", "4c", 0.199, 0.199, 0.1691]], "relaxed_in": "r²SCAN", "starting_structure": "a calculated one from the Alexandria database"}, "ground_state": {"method": "r²SCAN", "program": "dft", "energy_above_hull_meV_per_atom": 20, "magnetic_order": "ferrimagnetic"}, "notes_on_the_results": {"notes": ["For one entry of the Born tensor of the site Cr, PBEsol+U, on its own structure, gives 5.40 e and HSE06 gives 2.75 e. So large a difference is rare in our runs, and either calculation's Born charges may be far off, as may any figure that rests on them.", "In r²SCAN the gap is under 0.3 eV, so the crystal was relaxed again in PBEsol+U, with a U of 2.8 eV on Cr and 7 eV on Cu. These results are for that crystal, and the structure that is given is the one from which it began. The new cell is 0.7% larger, and its gap on the k-mesh is 0.33 eV. In PBEsol+U the gap is only 0.29 eV, under the 0.3 eV that we ask of an infrared spectrum. So the spectrum's numbers are only as calculated, and the instability is unsure too. None but the number of lines counts as a value.", "The second strongest line, at 445 cm⁻¹, is 80% as strong as the strongest, so a small error could make them change places.", "The Born charges, as means over directions and each element's atoms, are 2.41 for Cu, 5.16 for Cr, 6.94 for Te and −2.42 for O. A line's dipole needn't follow from the mean Born charges, since their principal values run from 3.94 to 6.86 for Cr and from −5.11 to −1.02 for O.", "An imaginary frequency means that in PBEsol+U the crystal would distort along that vibration. Moving the atoms along the vibration at 66i cm⁻¹ would lower the space group to Cm or Pc, or further, depending on how its components are combined.", "The crystal has no gap in r²SCAN, and a separate run found one of 0.92 eV in HSE06. That gap is without spin–orbit coupling, which could narrow or close it."]}, "run_times": {"this_property": ["r²SCAN+U single point, 4 runs (18 atoms, spin-polarised): from 12 s (32 k-points, light settings) to 20 s (75 k-points) on 4 vCPUs (Intel Xeon), summing to 64 s.", "r²SCAN+U single point (18 atoms, 486 k-points, spin-polarised): 20 s on 16 vCPUs (AMD EPYC).", "r²SCAN+U search for the lowest filling of the orbitals, 2 runs (18 atoms, 18 k-points, spin-polarised, light settings): 17 to 22 s each on 4 vCPUs (Intel Xeon).", "r²SCAN+U relaxation (18 atoms, 192 k-points, spin-polarised, 6 steps): 40 s on 16 vCPUs (Intel Xeon).", "PBEsol+U single point, 12 runs (18 atoms, spin-polarised): from 8 s (32 k-points, light settings) to 51 s (256 k-points) on 4 vCPUs, summing to 4.5 min.", "PBEsol+U search for the lowest filling of the orbitals, 2 runs (18 atoms, spin-polarised, light settings): 10 s (16 k-points) and 1.7 min (18 k-points) on 4 vCPUs.", "PBEsol+U relaxation (18 atoms, 192 k-points, spin-polarised, 7 steps): 25 s on 16 vCPUs (Intel Xeon).", "PBEsol+U single point with band energies (18 atoms, 192 k-points, bands at 74 k-points, spin-polarised): 11 s on 16 vCPUs (AMD EPYC).", "PBEsol+U single point with band energies (18 atoms, 192 k-points, bands at 13 k-points, spin-polarised): 39 s on 4 vCPUs (Intel Xeon).", "PBEsol+U DFPT Γ-point phonons, permittivity and Born charges with their ground state (18 atoms, 192 k-points, further k-points of its own for the field's response, spin-polarised): 3.6 min on 16 vCPUs (AMD EPYC).", "Together these used 2.0 vCPU-hours."]}}